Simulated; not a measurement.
{"material": "amorphous B₂₉N₂₅H₂₃Si₂₃ at 1.845 g/cm³", "nominal_atomic_percent": {"B": 29.0, "H": 23.0, "N": 25.0, "Si": 23.0}, "how_its_cells_were_made": "Learned potentials (NEPs) cooled 6 melts of about 118 atoms (starting temperature 2900 to 3500 K) at 6.7 to 100 K/ps, at the stated density. Of several coolings of each, the amorphous one of lowest energy was annealed by the learned potential PET-MAD. The amorphous ones were 2 from NEP89 and 3 from the NEP fitted to PBEsol. VASP, in r²SCAN+rVV10 without spin, then relaxed each glass's atoms at 0 K. Springs hindered gas molecules from forming while it was hot. The density is an input. So fast a quench leaves far more dangling bonds than a real film has, and the composition may really crystallise or unmix.", "remarks": ["Some of these results are doubtful; see the notes after them."], "cell": "Number 1 of 5. One cell's values scatter about the glass's.", "atoms_in_the_cell": {"B": 34, "H": 27, "N": 29, "Si": 27}, "structure": {"method": "A learned potential's quench, last relaxed in r²SCAN+rVV10 by our DFT code.", "cubic_cell_side_angstrom": 11.196, "positions_angstrom": {"B": [[4.09, 3.87, 0.62], [6.47, 1.96, 7.11], [4.37, 2.51, 2.87], [5.03, 4.37, 3.09], [2.68, 1.22, 8.69], [0.84, 3.83, 3.59], [6.66, 8.58, 2.52], [6.37, 3.26, 1.37], [0.06, 2.21, 6.87], [9.0, 11.14, 0.29], [1.03, 5.17, 10.17], [6.59, 0.96, 0.35], [8.95, 7.76, 2.53], [4.08, 6.2, 1.59], [7.42, 10.61, 9.69], [0.8, 2.88, 8.23], [1.68, 1.07, 1.28], [8.46, 4.78, 7.08], [3.08, 10.33, 0.81], [2.95, 8.34, 2.28], [3.24, 5.81, 10.47], [1.14, 10.07, 2.36], [0.74, 7.1, 8.43], [3.74, 8.13, 0.02], [8.21, 10.36, 2.4], [6.48, 1.16, 2.55], [8.08, 5.75, 3.88], [5.85, 0.62, 6.36], [5.83, 10.09, 3.0], [10.35, 4.75, 0.58], [10.53, 0.55, 1.94], [3.83, 1.38, 10.98], [2.7, 3.4, 9.87], [6.71, 4.61, 10.61]], "H": [[9.32, 3.98, 7.62], [1.38, 2.22, 1.18], [8.45, 5.42, 8.09], [4.31, 3.6, 3.86], [4.87, 10.2, 2.29], [10.14, 7.86, 2.54], [4.84, 5.19, 8.87], [3.2, 2.3, 2.86], [1.74, 4.54, 7.32], [6.18, 7.67, 1.94], [2.31, 0.52, 7.53], [6.32, 6.73, 7.79], [0.97, 3.75, 0.54], [0.69, 1.87, 5.9], [1.86, 9.42, 9.68], [10.97, 10.78, 10.77], [0.49, 9.43, 3.13], [1.4, 4.47, 2.74], [6.06, 3.75, 10.07], [10.55, 8.17, 0.14], [0.21, 3.78, 8.77], [2.26, 8.38, 4.26], [10.43, 1.83, 1.84], [3.5, 0.16, 4.67], [7.12, 5.54, 9.99], [1.54, 3.06, 4.2], [6.79, 1.85, 8.27]], "N": [[2.03, 2.48, 8.89], [9.32, 11.04, 1.73], [2.86, 0.56, 0.71], [4.45, 5.75, 2.92], [4.94, 3.45, 1.8], [8.08, 8.88, 2.47], [8.29, 6.43, 2.65], [0.43, 4.46, 0.07], [3.6, 0.65, 9.49], [2.41, 4.83, 9.79], [9.44, 5.83, 0.11], [2.35, 9.58, 1.83], [0.69, 0.19, 1.95], [3.3, 7.25, 10.16], [7.62, 0.05, 10.99], [7.01, 4.45, 0.79], [3.95, 9.58, 11.09], [6.14, 10.25, 9.14], [6.99, 11.01, 2.76], [5.33, 1.5, 3.34], [6.96, 1.95, 1.43], [0.36, 6.3, 9.66], [3.74, 7.58, 1.36], [9.65, 4.12, 1.68], [3.58, 2.89, 10.89], [3.95, 5.3, 0.45], [10.02, 11.03, 10.5], [2.8, 7.84, 3.6], [5.27, 0.81, 11.13]], "Si": [[4.99, 0.32, 4.59], [7.5, 9.5, 5.93], [9.82, 3.48, 6.1], [2.1, 10.47, 6.34], [5.79, 10.09, 7.43], [5.72, 8.82, 4.56], [7.93, 0.72, 5.77], [10.17, 8.34, 8.38], [8.52, 2.56, 4.35], [1.44, 5.94, 6.86], [4.78, 10.74, 10.08], [9.45, 8.22, 6.19], [8.41, 5.27, 1.36], [10.3, 3.14, 2.91], [2.34, 8.19, 8.98], [3.63, 6.62, 6.38], [3.72, 8.91, 7.13], [11.06, 9.97, 6.56], [6.67, 3.91, 6.52], [9.35, 10.54, 8.96], [6.82, 4.22, 4.18], [10.2, 7.06, 10.39], [4.15, 6.93, 4.17], [0.21, 5.06, 5.06], [5.37, 5.6, 7.55], [9.87, 0.72, 7.12], [9.25, 5.97, 5.52]]}}, "density": {"method": "It's an input.", "g_per_cm3": 1.85}, "pressure": {"method": "The static pressure at that density, in r²SCAN+rVV10 by our DFT code.", "known_error": "It was within 1.5 GPa of VASP's in 19 films. It depends on the quench, and isn't a prediction of a deposited film's stress.", "gpa": -0.4}, "thermal_conductivity": {"method": "Calculated by the harmonic theory of Allen and Feldman, in r²SCAN+rVV10 without spin, by our plane-wave PAW DFT code. That relaxed the cell's atoms again at its volume, to 0.003 eV/Å, and found its force constants by perturbation theory, at 500 eV and the k-point (¼, ¼, ¼). They were interpolated to 4×4×4 wavevectors. The long-ranged forces of the Born charges are left out in this cell, where the filled and empty levels at that k-point, which may be a defect's, lie within 0.5 eV, and the levels there are smeared by 0.05 eV. A mode's diffusivity sums its couplings to the others by the heat flux, and we gave that sum's delta function a Gaussian's standard deviation of 1.7 meV, which is four spacings of the lower half of the modes. The modes have Bose–Einstein statistics, and the structure is frozen at every temperature. Anharmonicity, the long free paths of sound waves, any electrons' heat and a film's interfaces are left out.", "known_error": "It failed its check, and can read far too low. For 17 films of silicon nitride, silicon and carbon at room temperature, it gave a median 0.7 of the measured value, and 0.4 to 1.0 for eight in ten. It told them apart no better than one constant does. Hydrogenated silicon came out at a third of the measured value, and a bulk diamond-like carbon at under a tenth. Three carbon films read 0.8 to 1.5 at room temperature, and 0.4 to 0.9 at 100 K.", "at_300_k_w_per_m_k": 0.706, "along_x_y_and_z_at_300_k_w_per_m_k": [0.658, 0.864, 0.595], "by_temperature_w_per_m_k": {"100 K": 0.343, "150 K": 0.479, "200 K": 0.578, "250 K": 0.651, "300 K": 0.706, "400 K": 0.78, "500 K": 0.827, "600 K": 0.857}}, "notes_on_the_results": {"remarks": ["1 of the 6 melts ended with crystallites or stacked layers, and is left out."]}, "run_times": ["r²SCAN+rVV10 relaxation, perturbation theory and Allen–Feldman sums in our DFT code (117 atoms): 671 s on 16 vCPUs (AMD EPYC)."]}